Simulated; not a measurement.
{"formula": "TiS3", "space_group": "P2_1/m", "property": "the paramagnet's gap, local moments and mass enhancement, from its d electrons' repulsion", "method": {"name": "DFT+DMFT, starting from the crystal as relaxed in r²SCAN+rVV10", "program": "w2dynamics 1.1.5; Quantum ESPRESSO 7.5; TRIQS 4.0.2", "settings": {"double_counting": "fixed", "bands": "pbesol", "kelvin": 600, "anion_u": true}, "run_in": "PBEsol+DMFT at 600 K with a fixed double counting", "by_quantity": ["band gap: PBEsol+DMFT at 600 K with a fixed double counting, paramagnetic"], "in_general": "Dynamical mean-field theory solves open d shells' density–density repulsion by quantum Monte Carlo, without magnetic order, spin–orbit coupling or correlations between atoms. It starts from DFT, with a fixed U lowering anions' p levels. U is from linear response (±0.5 eV), and J 70% of the atom's. Gaps are mostly within 1 eV of measurement (Fe₂O₃'s is nearly doubled), γ within about threefold. Some Mott insulators stay metallic. This calculation starts from PBEsol's bands. In our tests its gaps on r²SCAN's and PBEsol's bands differed by up to about 0.8 eV, either way. On r²SCAN's its γ was lower in 9 of 10 metals, typically by 15%, and so further below measurement in 8. On r²SCAN's bands over a third of the high-spin oxides of Mn, Fe and Co didn't settle, and so got no values. On PBEsol's, the fluoride MnF₂'s gap is 2 to 4 eV too narrow. Quantum ESPRESSO gives the bands and U. TRIQS gives the orbitals and lattice sums, and w2dynamics the Monte Carlo, which TRIQS repeats. Our own scripts run the loop, fit the self-energy, and derive gaps, masses and γ.", "caveats": ["A broad band may give none, though it holds many states. The gap is found from a self-energy that is continued from imaginary frequencies, so gaps that differ by under about 0.4 eV may differ only by noise.", "Hund's coupling, the double counting and the use of a U on anions were chosen here to suit measured gaps, masses and heat capacities, perhaps including this crystal's."]}, "notes": ["DFT+DMFT of the paramagnet at 600 K, by w2dynamics and TRIQS on Quantum ESPRESSO's PBEsol bands without spin. The p levels are lowered by a fixed U, from linear response in other compounds: 3 eV on S. The d shells have U from linear response and J at 70% of the free atom's: 4.4 and 0.57 eV for Ti. The double counting is fixed at the bands' own d counts, which holds the shells near those, in place of the density's feedback."], "values": {"paramagnet's_state_by_DMFT_(insulator_semimetal_bad_metal_damped_metal_or_Fermi_liquid)": "insulator", "paramagnet's_gap_by_DMFT_in_eV": 0.4, "magnetic_ions'_share_of_the_states_at_the_poorer_edge_of_the_gap_by_DMFT_taken_as_0_if_there_is_no_gap_or_a_wide_band_sets_it_in_%": 0, "mass_enhancement_by_DMFT": null, "electronic_heat_capacity_coefficient_γ_by_DMFT_per_formula_unit_in_mJ/(mol_K²)": null, "paramagnet's_largest_lasting_local_moment_along_one_axis_by_DMFT_in_μB": 0, "largest_instantaneous_local_moment_along_one_axis_by_DMFT_in_μB": 1.49}, "structure": {"cell": {"a": 4.996, "b": 3.402, "c": 8.818, "beta": 97.44}, "sites": [["Ti", "2e", 0.2155, 0.25, 0.3476], ["S", "2e", 0.0293, 0.25, 0.822], ["S", "2e", 0.6227, 0.25, 0.8254], ["S", "2e", 0.7381, 0.25, 0.4498]], "relaxed_in": "r²SCAN+rVV10", "starting_structure": "a measured one from the Crystallography Open Database"}, "notes_on_the_results": {"notes": ["The paramagnet is an insulator, with a gap of 0.4 eV, where the bands have a gap of 0.4 eV. In their nearest 0.5 eV, the main bodies of states are 27% Ti d on the filled side and 82% Ti d on the empty one. They begin 0.2 eV further apart than the gap's edges, so the few states that set it may be of another kind.", "Ti's d shell holds 2.62 electrons with its share of the bonds (2.66 in the bands), and that number fluctuates by ±0.98. Electrons in each orbital (x lies along a, and z at right angles to a and b): mixed 0.28; dxz 0.59; dxy 0.65; mixed 0.48; dyz 0.61.", "Ti's moment is 1.49 μB at any instant, as a root mean square along one axis, and 0.00 μB of that lasts rather than being screened. Its d states peak at about −1.4 and +1.6 eV from the middle of the gap. Peaks that lie over 1 eV away are rough, and may merge. A broad band may give none, though it holds many states. The gap is found from a self-energy that is continued from imaginary frequencies, so gaps that differ by under about 0.4 eV may differ only by noise."], "on_the_method": {"caveats": ["In their nearest 0.5 eV, the main bodies of states are 27% Ti d on the filled side and 82% Ti d on the empty one. They begin 0.2 eV further apart than the gap's edges, so the few states that set it may be of another kind."]}}, "run_times": {"this_calculation": ["Quantum ESPRESSO, DFPT@PBEsol linear-response Hubbard U with its ground state (8 atoms, 1 perturbed atom, coarse k- and q-meshes): 4.3 min on 16 vCPUs (Intel Xeon)."]}}